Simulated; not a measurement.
{"formula": "CaIr6In6", "space_group": "Immm", "property": "orbital make-up of the electronic states", "method": {"name": "r²SCAN, with Löwdin's projections of the states", "program": "our DFT code", "known_error": "In our tests on 61 crystals, our DFT code and VASP agreed within 0.05 eV on a centre and 1 point on a share nine times in ten, but another choice of orbitals often changes a share by 10 to 60% of itself, and typically moves a centre by 0.1 eV, or by 0.3 for an early metal's d and 0.7 for a metal's p."}, "notes": ["Our DFT code projects the states on free atoms' orbitals, made orthogonal by Löwdin's method, and our own script averages over energy, so counts and shares are approximate.", "A shell's centre is the mean energy of the middle 80% of its filled states, over all its element's atoms, and its marks are the means around their 10% and 90% points. Its count includes its share of the bonds, so a formally empty shell has one too.", "Energies are from the Fermi level, and states are counted down to −12 eV, or −17 for In 5s and In 5p. A shell may have gaps between its marks, so its centre is a mean and needn't be a level. Weight in a distant band can pull a mark far out, and the centre too.", "Densities of states are of both spins, and are converged to about 5%, except beside narrow peaks and in dips. Those at the Fermi level are averaged over about 0.1 eV, so beside a steep edge they take in its tail.", "The rest of the states lies in shells that aren't named, such as most elements' outer s, or in no orbital, as between the atoms. Most metals' empty p shells aren't projected on, so their neighbours' counts and shares take in part of that weight.", "The empty d shell of Ca is projected on for the shares, and not for the counts.", "The d shell of Ca is wide enough to take in part of the neighbours' states, so its weight at the Fermi level can be too high.", "These states are calculated without spin–orbit coupling, which would split In 5p and Ir 5d."], "structure": {"cell": {"a": 5.591, "b": 8.945, "c": 9.646}, "sites": [["Ca", "2a", 0, 0, 0], ["Ir", "4h", 0, 0.2571, 0.5], ["Ir", "8k", 0.25, 0.25, 0.25], ["In", "4g", 0, 0.3368, 0], ["In", "4i", 0, 0, 0.3393], ["In", "4j", 0.5, 0, 0.1738]], "relaxed_in": "r²SCAN", "starting_structure": "a calculated one from the Alexandria database"}, "values": {"filled_shells": {"Ir 5d": {"electrons_per_atom": 8.1, "centre_eV": -2.51, "lower_mark_eV": -4.9, "upper_mark_eV": -0.5}, "In 5s": {"electrons_per_atom": 1.1, "centre_eV": -6.17, "lower_mark_eV": -8.9, "upper_mark_eV": -1.9}, "In 5p": {"electrons_per_atom": 2.1, "centre_eV": -3.78, "lower_mark_eV": -7.6, "upper_mark_eV": -0.9}}, "states_at_the_fermi_level_per_eV_per_atom": 0.73, "mean_states_per_eV_per_atom_in_ranges_from_the_fermi_level": {"−1.5 to 0 eV": 0.91, "−0.3 to 0 eV": 0.67, "0 to 0.3 eV": 0.64, "0 to 1.5 eV": 0.39}, "shares_at_the_fermi_level_percent": {"Ir 5d": 65, "In 5p": 20, "In 5s": 6, "Ca 3d": 4, "the rest": 5}, "states_at_the_fermi_level_per_eV_per_atom_of_its_element": {"Ca 3d": 0.34, "Ir 5d": 1.03, "In 5s": 0.093, "In 5p": 0.32}}, "ground_state": {"method": "r²SCAN", "program": "our DFT code", "energy_above_hull_meV_per_atom": 65, "magnetic_order": "none"}, "notes_on_the_results": {"notes": ["Within 1.5 eV of the Fermi level the density of states, per eV and atom and averaged over about 0.1 eV, is highest (1.62) at −0.55 eV. It stays above half of that from −0.88 to −0.33 eV. Within 1.5 eV of the Fermi level it is lowest (0.15) at the upper end of that range."]}, "run_times": {"this_property": ["Our DFT code, r²SCAN single point with density of states, 2 runs (13 atoms, 8×8×8 k-mesh, 14×14×14 k-mesh for the density of states): 1.9 to 2.8 min each on 16 vCPUs (Intel Xeon).", "Of these, the runs added for the analysis of the shells (methods run: r²SCAN) used 45 vCPU-minutes.", "Of these, the runs added for the analysis of the Fermi level (methods run: r²SCAN) used 30 vCPU-minutes.", "A calculation may also rest on runs that weren't added for it."]}}